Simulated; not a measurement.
{"formula": "SrPdO3", "space_group": "Cmcm", "property": "effective masses", "method": {"name": "r²SCAN without spin–orbit coupling or phonons, as the bare bands' conductivity masses, averaged over each edge's carriers at 300 K", "program": "The DFT code and BoltzTraP2 26.3.1"}, "notes": ["A carrier's mass is the harmonic mean over directions.", "The distance to the next band is the least at one k-point, among the states within 0.1 eV of the edge.", "Values are capped at 50 mₑ. A heavier mass is only rough, and the interpolation's noise can make it far too light.", "Coordinates of k are in the reciprocal axes of the conventional cell."], "caution": "Some of these results are doubtful; see the notes after them.", "values": {"electron_mass_mₑ": 1.6, "electron_masses_by_direction_mₑ": {"along a": 1.2, "along b": 1.6, "along c": 2.2}, "electron_density_of_states_mass_mₑ": 6.0, "effective_density_of_conduction_states_at_300_K_per_cm3": 3.7e+20, "conduction_bottom_at": "near k = (0.36, 1, 0.25)", "distance_to_the_next_conduction_band_eV": 0.0, "hole_mass_mₑ": 2.5, "hole_masses_by_direction_mₑ": {"along c": 1.1, "along a": 3.2, "along b": "over 50"}, "hole_density_of_states_mass_mₑ": 5.2, "effective_density_of_valence_states_at_300_K_per_cm3": 3e+20, "valence_top_at": "near k = (0, 0.56, 0)", "distance_to_the_next_valence_band_eV": 0.4}, "structure": {"cell": {"a": 3.167, "b": 10.214, "c": 7.582}, "sites": [["Sr", "4c", 0, 0.2497, 0.25], ["Pd", "4a", 0, 0, 0], ["O", "4c", 0, 0.9318, 0.25], ["O", "8f", 0, 0.3771, 0.5431]], "relaxed_in": "r²SCAN", "starting_structure": "a calculated one from the Open Quantum Materials Database"}, "ground_state": {"method": "r²SCAN", "program": "dft", "energy_above_hull_meV_per_atom": 23, "magnetic_order": "none"}, "notes_on_the_results": {"notes": ["Holes, whose edge lies at a point near k = (0, 0.56, 0): 1.13 mₑ along c, 3.20 along a and 95 along b, with a harmonic mean of 2.49. Their density-of-states mass, with all bands and valleys, is 5.19 mₑ. At the edge's own wavevector, the next band lies 0.58 eV lower. Among the states within 0.1 eV of the edge, that vertical distance falls to about 0.40 eV.", "HSE06 puts the conduction bottom at zone-boundary point k = (0, 1, 0), so the electrons' masses may differ from these.", "HSE06 puts the valence top at zone-boundary point k = (0, 1, 0), so the holes' masses may differ from these.", "The gap of these bands, 0.86 eV, is well under HSE06's with spin–orbit coupling, 2.12, so their edges may be other states than the real ones, or have other shapes.", "The remaining notes are on the crystal's structure and ground state.", "Another structure of this formula, one from OQMD in space group C222_1, lies 14 meV per atom below the crystal.", "In our tests on compounds of Rh, Ir, Pd, Pt or Au with oxygen or a halogen, so narrow a gap in r²SCAN was typically 45 to 65% narrower than HSE06's, which may itself be too wide."], "on_the_method": {"known_error": "These bands' gap is far from HSE06's, which our tests don't cover, and a light band's mass can then be off by a factor of two or more."}}, "run_times": {"this_property": ["r²SCAN single point with band energies, 2 runs (10 atoms, 180 k-points): 12 s (bands at 2 k-points) and 25 s (bands at 88 k-points) on 4 vCPUs (Intel Xeon).", "r²SCAN single point with band energies, 4 runs (10 atoms, 180 k-points): from 8 s (bands at 320 k-points) to 18 s (bands at 248 k-points) on 16 vCPUs (Intel Xeon), summing to 53 s.", "BoltzTraP2, band interpolation and Boltzmann transport (10 atoms, 5 bands, 577 irreducible k-points): 7 s on 4 vCPUs (AMD EPYC).", "Together these used 17 vCPU-minutes."]}}